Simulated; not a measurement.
{"formula": "Ba3BiN", "space_group": "Pm-3m", "property": "effective masses", "method": {"name": "r²SCAN+rVV10 without spin–orbit coupling or phonons, as the bare bands' conductivity masses, averaged over each edge's carriers at 300 K", "program": "The DFT code and BoltzTraP2 26.3.1", "known_error": "Our tests don't cover masses that fail their checks, or that are from a gap under 0.1 eV."}, "notes": ["Carrier masses, by BoltzTraP2 on the DFT code's bands in r²SCAN+rVV10 without spin–orbit coupling, whose gap is 0.07 eV. They are averaged over the carriers in all of a band edge's valleys at 300 K, with one relaxation time. The figures in these notes are only a guide, and aren't given as values.", "The remaining notes are on the crystal's structure and ground state.", "Without spin–orbit coupling, the gap in r²SCAN+rVV10 of a compound of Pb, Bi or Po can be far wider than the real one, as it is in PbTe and Bi₂Te₃."], "caution": "Some of these results are doubtful; see the notes after them.", "structure": {"cell": {"a": 5.511}, "sites": [["Ba", "3c", 0, 0.5, 0.5], ["Bi", "1a", 0, 0, 0], ["N", "1b", 0.5, 0.5, 0.5]], "relaxed_in": "r²SCAN+rVV10", "starting_structure": "a calculated one from the Materials Project"}, "values": {"electron_mass_mₑ": null, "hole_mass_mₑ": null}, "ground_state": {"method": "r²SCAN+rVV10", "program": "dft", "energy_above_hull_meV_per_atom": 62, "magnetic_order": "none"}, "notes_on_the_results": {"notes": ["Electrons, whose edge lies at Γ: 0.28 mₑ in all directions. Their density-of-states mass, with all bands and valleys, is 0.45 mₑ. Two bands meet at the edge, to within 5 meV.", "Holes, whose edge lies at Γ: 0.60 mₑ in all directions. Their density-of-states mass, with all bands and valleys, is 1.23 mₑ. Three bands meet at the edge, to within 5 meV.", "With a gap under 0.1 eV the masses are unsure, since a slight error in the levels could close it, or change a light mass greatly.", "The remaining notes are on the crystal's structure and ground state.", "The crystal lies 62 meV per atom above another structure of this formula, one from the Materials Project in space group P6_3/mmc."]}, "run_times": {"this_property": ["r²SCAN+rVV10 single point with band energies, 3 runs (5 atoms, 256 k-points): from 7 s (bands at 28 k-points) to 15 s (bands at 88 k-points) on 4 vCPUs (AMD EPYC), summing to 36 s.", "r²SCAN+rVV10 single point with band energies, 3 runs (5 atoms, 256 k-points): from 7 s (bands at 206 k-points) to 8 s (bands at 320 k-points) on 16 vCPUs (AMD EPYC), summing to 22 s.", "BoltzTraP2, band interpolation and Boltzmann transport (5 atoms, 5 bands, 408 irreducible k-points): 15 s on 4 vCPUs (AMD EPYC).", "Together these used 9.3 vCPU-minutes."]}}